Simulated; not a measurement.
{"formula": "Ag3Ga(PO4)2", "space_group": "C2/m", "property": "large polarons", "method": {"name": "r²SCAN, by Fröhlich's model and Feynman's solution of it, from the band masses, the Born charges and the vibrations at Γ", "program": "dft", "known_error": "In our tests on six simple semiconductors and halides, the electrons' coupling lay within 20% of the value that follows from measurements in five (listed by Devreese, arXiv:cond-mat/0004497) and was half of it in CuCl (whose measured phonon we took from memory), and holes, edges of d or f bands and compounds of Pb, Bi or Po weren't tested."}, "notes": ["Masses are in electron masses, at the polar phonons' energy from each band edge, and α is the Fröhlich coupling. The model leaves out short-range forces, which can trap a carrier whatever its α.", "Here k is in the reciprocal vectors of the cell that is given.", "The remaining notes are on the crystal's structure and ground state.", "r²SCAN puts Cu's and Ag's filled d levels too high, so such a compound's gap is typically 0.8 to 1.5 eV too narrow, and can close."], "caution": "Some of these results are doubtful; see the notes after them.", "values": {"electron_frohlich_coupling": null, "electron_polaron_binding_meV": null, "electron_polaron_mass_m_e": null, "hole_frohlich_coupling": null, "hole_polaron_binding_meV": null, "hole_polaron_mass_m_e": null, "mean_longitudinal_polar_phonon_meV": null}, "structure": {"cell": {"a": 8.454, "b": 5.277, "c": 7.443, "beta": 95.47}, "sites": [["Ag", "2a", 0, 0, 0], ["Ag", "4i", 0.3493, 0, 0.8403], ["Ga", "2c", 0, 0, 0.5], ["P", "4i", 0.3351, 0, 0.3042], ["O", "4i", 0.2215, 0, 0.4496], ["O", "4i", 0.2455, 0, 0.1132], ["O", "8j", 0.055, 0.2632, 0.6851]], "relaxed_in": "r²SCAN", "starting_structure": "a calculated one, made by putting other elements into a structure from the Materials Project or the Crystallography Open Database and relaxing it with the learned potential PET-OMat"}, "ground_state": {"method": "r²SCAN", "program": "dft", "energy_above_hull_meV_per_atom": 14, "magnetic_order": "none"}, "notes_on_the_results": {"notes": ["A vibration at Γ is imaginary, at 73i cm⁻¹, so the crystal would distort. That vibration's kinetic energy is 97% O.", "ε∞ is 3.71. What follows is for the undistorted crystal, and leaves out any vibration that stays imaginary with the long wave's own field. By the others, 1/ε∞ − 1/ε₀, as a mean over directions, is 0.199. The longitudinal polar modes that screen most lie between 7 and 138 meV. One mean stands for them only roughly. Of all this, only ε∞ counts as a value.", "Electrons, at Γ: the conductivity mass is 0.50, and α uses ⟨√m⟩² = 0.50. Summed over the polar modes, α is 3.18, and with a mean phonon of 35 meV the length √(ħ/2mω) is 14.8 Å. The polaron is bound by 116 meV, and its mass is 0.98. None of these numbers for the electrons counts as a value, since the crystal would distort.", "Holes, at a point near k = (0, 0.6, 0.5): the conductivity mass is 3.2, and α uses ⟨√m⟩² = 4.0. Summed over the polar modes, α is 8.98, and with a mean phonon of 35 meV the length √(ħ/2mω) is 5.2 Å. The polaron is bound by 397 meV, and its mass is 830. With the band's anisotropy, the coupling is taken to add to the polaron's mass as α = 11.78 would in a round band. By direction and band, the masses run from about 1.4 to 10 or more, so one mass stands for them only roughly. The polaron's binding and mass are unsure, since so strongly coupled a carrier may well trap itself and hop, which a large polaron's model doesn't describe. None of these numbers for the holes counts as a value, since the crystal would distort."]}, "run_times": {"this_property": ["r²SCAN DFPT Γ-point phonons, permittivity and Born charges with their ground state (14 atoms, 96 k-points, further k-points of its own for the field's response): 43 s on 16 vCPUs (AMD EPYC).", "r²SCAN single point with band energies, 2 runs (14 atoms, 63 k-points): 10 s (bands at 105 k-points) and 15 s (bands at 196 k-points) on 16 vCPUs (Intel Xeon).", "Together these used 18 vCPU-minutes."]}}